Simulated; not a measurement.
{"property": "core-level binding energies and their shifts (XPS)", "surface": "amorphous Al₂O₃ with 7.2 OH per nm²", "species": "MeCHO (acetaldehyde), after a reaction on the surface. 1 of its C is bonded to 1 O of the surface; its O is bonded to 2 Al of the surface. H2O came loose from the slab. Within the slab 2 Al–O and 1 O–H bonds opened and 1 O–H bond formed.", "structure_from": "r²SCAN+rVV10 in our DFT code relaxed it, after a search with a learned potential. That search was for the whole adsorbate and met this product on the way, so other products may lie lower, and the barrier to it wasn't calculated. In that functional it lies at -1.14 eV from the clean slab and the free adsorbate.", "series": ["Core levels of the products of the adsorption of aldehydes and ketones on amorphous Al₂O₃ with 7.2 OH per nm², changing the groups on the carbonyl", "Core levels of the products of the adsorption of MeCHO on hydroxylated amorphous oxides, changing the oxide"], "slab": "The slab was cut from a glass that the learned potential PET-MAD-S 1.6 quenched from the melt, and that r²SCAN+rVV10 relaxed to zero stress. Its lower part is held, and carries three split water molecules. That potential placed the water, and annealed the slab, and r²SCAN+rVV10 then chose among several forms. Here its cell has 36 Al, 62 O, 18 H and 2 C in all, on 1.11 nm², which makes 0.90 of the added species per nm². This is one patch of 1.1 nm² of one glass, whose sites differ from each other and from other patches'. The clean face is metastable, as a rearranged form of a slab of 111 atoms lies about 1.0 eV lower in r²SCAN+rVV10.", "definition": "A binding energy is the energy that takes one electron out of that atom's core shell, with the other electrons relaxed and the nuclei held, as in the main line of an X-ray photoelectron spectrum (XPS). It counts from the clean face's vacuum level, with the substrate's own lines held where they are on the clean face, as spectra are aligned in practice. A measured spectrum counts from the sample's Fermi level, and so lies several eV lower, so it's the distances between the lines here, the substrate's included, that compare with one. A shift is this line less the other, so that a positive one is a higher binding energy. Its initial-state part is the change in the depth of the shell's Kohn–Sham level without a hole, and its final-state part is the rest, which is negative where the hole is better screened. Satellites, multiplets and vibrations are left out.", "method": "Plane-wave PAW DFT in VASP 6.6.1, in r²SCAN, HSE06 and PBEsol, all on that one structure, with a cutoff of 450 eV, real-space projectors, Gaussian smearing of 0.05 eV, the Γ point, and the Coulomb kernel cut off across the vacuum. The PAW files are Al_GW, O, H and C. Each energy is the difference of two self-consistent total energies, with and without the hole (ΔSCF). The hole is spherical and has no spin, and the rest of the core is frozen. The runs have no spin. The electron leaves the slab. Our own classical correction turns the thin slab, with a hole in every cell, into a thick solid with one hole. It treats the hole as a charge in a layered dielectric (after Komsa and Pasquarello, Phys. Rev. Lett. 110, 095505, 2013), whose permittivity is the slab's own answer to a field in r²SCAN. With a hole the bands' fillings are held, with few or no empty bands, so VASP's warnings of too few bands and of their order are expected. The energy is minimised until a step gains under 3 meV, or for at most 16 steps (twice, if those still gain over 30), in PBEsol from the ground state's orbitals, and then in each other functional from the last one's. That aims at the state which grows out of the ground state, though where the hole pulls an empty level down, electrons can drift into it. Charges are Bader's, from critic2, and count the hole's own. They're only a rough guide to a shift, since a hole makes its atom's basin swell, and the border between two atoms of one element moves easily. So a species' gain of Bader electrons overstates what the hole draws from the slab, most of all where its atom is bonded to the surface. A bond here is a distance within about 0.4 Å of the sum of two covalent radii.", "scale": "The calculation gives only differences, so each functional is made to match one measured line of each element, which no shift depends on: O 1s at 539.9 eV in H2O gas (as given by Ozaki et al., 2016); C 1s at 290.84 eV in CH4 gas (as given by Wang and Chong, 2025); Al 2p3/2 at 72.7 eV from the Fermi level in aluminium (as given by Preobrajenski et al., 2021), with HSE06 made to match r²SCAN on AlCl3 gas instead. ", "known_errors": "Our lab check was on OH, water and small molecules on oxides, half of them on TiO₂. r²SCAN missed 14 measured shifts between two lines of one element in one sample by 0.30 eV on average, or 11% of their mean size (HSE06 by 0.31 eV and PBEsol by 0.29 eV), and by 1.1 at most, and had the right sign in 14 of the 14 of 0.2 eV or more. It missed 4 distances between lines of unlike elements by 0.34 eV on average, or 0.16% (HSE06 by 0.26 eV and PBEsol by 0.53 eV), and by 0.5 at most. That met our own marks. The scale of Al is set in a metallic crystal, and carries over to other materials less well. On such scales r²SCAN's binding energies of gases were off from measurements by -0.1 to +0.1 eV for Sn, -1.2 to -0.3 eV for Ti, -1.1 to -0.3 eV for Cr, +0.3 to +0.4 eV for Fe and +0.2 to +0.9 eV for Co (at most 0.3%), and no other element was tested. A distance between such a line and another element's has that error too, and shifts between like compounds should be surer. On the molecules by which we chose the PAW files, r²SCAN's shifts differed on average from those of all-electron PySCF, whose whole core relaxes, by 0.03 eV for O (2%; 8 molecules; 0.05 eV in the final-state part alone), 0.05 eV for C (1%; 10 molecules; 0.03 eV in the final-state part alone) and 0.15 eV for Al (6%; 6 molecules; 0.09 eV in the final-state part alone). In tests on a few insulators and semiconductors, a line moved by 0.03 eV on average and 0.16 at most with the holes twice as far apart, at the same coverage (21 holes, in PBEsol); by 0.03 eV on average and 0.10 at most with a thicker slab (9 holes, in PBEsol); by 0.01 eV on average and 0.08 at most with a finer k-mesh (15 holes, in PBEsol); by 0.03 eV on average and 0.13 at most with a cutoff of 600 eV and exact projectors (9 holes, in r²SCAN). Between our thin slabs of one compound, the distance of the substrate's own lines from each other varies by up to about 0.4 eV (0.7 in SrTiO₃). No shift of a surface species from a free molecule was checked against measurements, and such a one also has the error of the face's vacuum level. The lines are for this coverage, and include the field of the species in the other cells. In three PBEsol tests outside metals, a quarter of the coverage moved a line by 0.14 to 0.37 eV, or 14 to 27% of the species' change to the vacuum level. A line also depends on its structure: bonds 0.02 Å shorter moved one molecule's Hf 4f by 0.22 eV.", "substrate": {"about": "Its own lines are of a hole on one atom near the clean slab's middle, which is only 5 Å under its outermost atoms, moved by their initial-state shifts to the mean of that element's atoms there.", "binding_energy_eV": {"Al 2p3/2": {"r²SCAN": 79.2, "HSE06": 79.16, "PBEsol": 78.93}, "O 1s": {"r²SCAN": 536.03, "HSE06": 535.99, "PBEsol": 536.04}}, "standard_deviation_of_those_atoms'_levels_in_r²SCAN_eV": {"Al": 0.38, "O": 0.44}, "electronic_permittivity_in_the_slab's_middle_in_r²SCAN": 2.8, "change_of_the_vacuum_level_from_the_clean_face's_in_r²SCAN_eV": 0.01}, "lines": [{"line": "O 1s", "atom": "O1", "which_is": "O in C2H4O, bonded to C, and to 2 Al of the surface", "atoms_like_it_with_itself": 1, "bond_lengths_ang": {"C": [1.45], "surface Al": [1.89, 2.01]}, "height_over_the_clean_face's_outermost_heavy_atom_ang": -2.4, "binding_energy_eV": {"r²SCAN": 536.96, "HSE06": 536.93, "PBEsol": 537.02}, "shifts": [{"from": "the substrate's own line", "eV": {"r²SCAN": 0.93, "HSE06": 0.94, "PBEsol": 0.98}, "initial-state_part_in_r²SCAN_eV": 0.97, "final-state_part_in_r²SCAN_eV": -0.04}, {"from": "free MeCHO's O bonded to C", "eV": {"r²SCAN": -1.5, "HSE06": -1.52, "PBEsol": -1.54}, "initial-state_part_in_r²SCAN_eV": 0.34, "final-state_part_in_r²SCAN_eV": -1.84}], "in_r²SCAN": {"bader_charge_without_and_with_the_hole_e": [-1.41, -0.82], "species'_gain_of_bader_electrons_with_the_hole": 0.26, "correction_for_the_hole's_images_already_included_eV": 2.7}}, {"line": "C 1s", "atom": "C2", "which_is": "C in C2H4O, bonded to H, O and C, and to O of the surface", "atoms_like_it_with_itself": 1, "bond_lengths_ang": {"H": [1.1], "O": [1.45], "C": [1.51], "surface O": [1.38]}, "height_over_the_clean_face's_outermost_heavy_atom_ang": -0.9, "binding_energy_eV": {"r²SCAN": 292.73, "HSE06": 292.8, "PBEsol": 292.66}, "shifts": [{"from": "free MeCHO's C bonded to H, O and C", "eV": {"r²SCAN": -1.34, "HSE06": -1.36, "PBEsol": -1.36}, "initial-state_part_in_r²SCAN_eV": 0.35, "final-state_part_in_r²SCAN_eV": -1.69}], "in_r²SCAN": {"bader_charge_without_and_with_the_hole_e": [1.05, -0.08], "species'_gain_of_bader_electrons_with_the_hole": 0.69, "correction_for_the_hole's_images_already_included_eV": 2.82}}, {"line": "C 1s", "atom": "C3", "which_is": "C in C2H4O, bonded to 3 H and C", "atoms_like_it_with_itself": 1, "bond_lengths_ang": {"H": [1.09, 1.09, 1.09], "C": [1.51]}, "height_over_the_clean_face's_outermost_heavy_atom_ang": -0.1, "binding_energy_eV": {"r²SCAN": 289.83, "HSE06": 289.85, "PBEsol": 289.79}, "shifts": [{"from": "free MeCHO's C bonded to 3 H and C", "eV": {"r²SCAN": -1.64, "HSE06": -1.65, "PBEsol": -1.69}, "initial-state_part_in_r²SCAN_eV": -0.48, "final-state_part_in_r²SCAN_eV": -1.16}], "in_r²SCAN": {"bader_charge_without_and_with_the_hole_e": [-0.02, -1.16], "species'_gain_of_bader_electrons_with_the_hole": 0.18, "correction_for_the_hole's_images_already_included_eV": 2.94}}, {"line": "Al 2p3/2", "atom": "Al4", "which_is": "surface Al bonded to 4 O, and to O of the species", "atoms_like_it_with_itself": 2, "bond_lengths_ang": {"O": [1.76, 1.8, 1.83, 2.16], "species O": [1.89]}, "height_over_the_clean_face's_outermost_heavy_atom_ang": -3.2, "binding_energy_eV": {"r²SCAN": 79.72, "HSE06": 79.7, "PBEsol": 79.46}, "shifts": [{"from": "the substrate's own line", "eV": {"r²SCAN": 0.52, "HSE06": 0.54, "PBEsol": 0.53}, "initial-state_part_in_r²SCAN_eV": 0.43, "final-state_part_in_r²SCAN_eV": 0.09}], "in_r²SCAN": {"bader_charge_without_and_with_the_hole_e": [2.49, 2.93], "range_of_the_like_atoms'_initial-state_shifts_from_this_one_eV": [0.0, 0.16], "correction_for_the_hole's_images_already_included_eV": 2.59}}, {"line": "O 1s", "atom": "O5", "which_is": "surface O bonded to Al, and to C of the species", "atoms_like_it_with_itself": 1, "bond_lengths_ang": {"Al": [1.82], "species C": [1.38]}, "hydrogen_bonds": ["accepted from O, 1.66 Å from the H"], "height_over_the_clean_face's_outermost_heavy_atom_ang": -0.7, "binding_energy_eV": {"r²SCAN": 536.41, "HSE06": 536.38, "PBEsol": 536.52}, "shifts": [{"from": "the substrate's own line", "eV": {"r²SCAN": 0.38, "HSE06": 0.39, "PBEsol": 0.47}, "initial-state_part_in_r²SCAN_eV": -0.03, "final-state_part_in_r²SCAN_eV": 0.41}], "in_r²SCAN": {"bader_charge_without_and_with_the_hole_e": [-1.35, -0.76], "correction_for_the_hole's_images_already_included_eV": 2.83}}, {"line": "O 1s", "atom": "O6", "which_is": "surface O bonded to 2 H", "atoms_like_it_with_itself": 1, "bond_lengths_ang": {"H": [0.96, 1.0]}, "hydrogen_bonds": ["accepted from O, 1.77 Å from the H", "accepted from O, 1.94 Å from the H", "donated to O, 1.66 Å from the H"], "height_over_the_clean_face's_outermost_heavy_atom_ang": 0.5, "binding_energy_eV": {"r²SCAN": 538.3, "HSE06": 538.28, "PBEsol": 538.27}, "shifts": [{"from": "the substrate's own line", "eV": {"r²SCAN": 2.27, "HSE06": 2.29, "PBEsol": 2.22}, "initial-state_part_in_r²SCAN_eV": 0.89, "final-state_part_in_r²SCAN_eV": 1.38}], "in_r²SCAN": {"bader_charge_without_and_with_the_hole_e": [-1.33, -0.8], "correction_for_the_hole's_images_already_included_eV": 3.02}}], "agreement_of_the_functionals": {"shifts_whose_sign_they_agree_on": 7, "shifts_whose_sign_they_disagree_on": 0, "their_mean_span": "0.05 eV, or 4% of the shifts' mean size"}, "clean_face's_top_atoms'_binding_energies_in_r²SCAN_eV": ["O bonded to H and 2 Al, 1.3 Å deep: 537.32", "O bonded to H and 2 Al, 2.4 Å deep: 537.54", "Al bonded to 5 O, 1.4 Å deep: 79.40", "Al bonded to 5 O, 3.2 Å deep: 79.84", "O bonded to H and Al, 0.0 Å deep: 536.31", "O bonded to H and Al, 0.5 Å deep: 537.19", "O bonded to H and 3 Al, 2.9 Å deep: 537.35", "Al bonded to 6 O, 2.8 Å deep: 79.67", "O bonded to 3 Al, 2.8 Å deep: 535.97", "O bonded to 3 Al, 2.8 Å deep: 536.76", "Al bonded to 4 O, 3.0 Å deep: 79.31", "O bonded to 2 Al, 2.5 Å deep: 535.84"], "structure": {"about": "In Å, with z along the outward normal. The atoms with lines are numbered, and the rest of the species and the slab's nearest atoms follow.", "cell_ang": [[10.363, 0.0, 0.0], [-0.074, 10.699, 0.0], [0.0, 0.0, 23.0]], "atoms": ["O1 0.00 0.00 0.00", "C2 -0.33 0.12 1.41", "C3 0.87 0.35 2.30", "Al4 1.38 0.94 -0.88", "O5 -0.95 -1.09 1.65", "O6 -3.24 -1.29 2.86", "H 1.59 -0.46 2.18", "H 0.52 0.38 3.33", "H 1.33 1.31 2.06", "H -1.04 0.96 1.50", "H -3.26 -2.04 3.46", "H -2.28 -1.14 2.64", "O 1.11 2.62 -0.44", "H -3.14 -1.78 1.17", "O 2.75 0.01 -0.16", "Al -1.12 -1.67 -0.06", "O 0.49 0.53 -2.42", "H 5.38 -0.60 2.35", "O 2.91 1.27 -2.37", "H 3.28 2.39 2.37", "O -2.93 -2.03 0.24", "O 3.69 2.25 1.51", "Al 1.99 0.13 -3.29", "Al -1.34 0.40 -2.25", "O -1.18 -1.47 -1.90", "O 4.55 -0.63 1.86", "O -0.43 -3.40 -0.04", "Al -0.48 3.29 -1.10", "Al 3.17 -1.49 -1.06", "H 4.65 -2.41 1.38", "O -1.66 2.12 -1.60", "Al 4.16 0.65 0.76", "Al 2.05 4.05 -1.16", "O 2.47 -1.54 -2.74"]}, "run_times": ["the ground state of a slab in VASP, in PBEsol and then r²SCAN and then HSE06, with its answer to a field (118 atoms): 693 s on 16 vCPUs (AMD EPYC).", "a core hole of a slab in VASP, in PBEsol and then r²SCAN and then HSE06, 6 runs (118 atoms): 324 to 477 s each on 16 vCPUs (AMD EPYC)."]}